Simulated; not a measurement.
{"formula": "Ca4Mg3In", "space_group": "R-3m", "property": "plasma frequency and Fermi velocity", "method": {"name": "r²SCAN", "program": "The DFT code and BoltzTraP2 26.3.1", "known_error": "In our tests on 28 metals, its plasma frequencies missed the measured ones by 13% in the median and were mostly too high, most of all in the magnets Fe and FeSn, at 1.7 and 2.6 times the measured."}, "notes": ["BoltzTraP2 interpolated the bands from 266 irreducible k-points. The sums over the Fermi surface are at 300 K, without spin–orbit coupling. The plasma frequency is Drude's, unscreened. All electrons are taken to have one mean free path λ, which isn't calculated. Correlations that make electrons heavier are left out."], "structure": {"cell": {"a": 5.54, "c": 27.304}, "sites": [["Ca", "6c", 0, 0, 0.1278], ["Ca", "6c", 0, 0, 0.3781], ["Mg", "3a", 0, 0, 0], ["Mg", "6c", 0, 0, 0.2533], ["In", "3b", 0, 0, 0.5]], "relaxed_in": "r²SCAN", "starting_structure": "a calculated one from the Alexandria database"}, "values": {"plasma_frequency_eV": 4.6, "rms_fermi_velocity_1e5_m_per_s": 5.72, "resistivity_times_mean_free_path_1e-16_ohm_m2": 14.5, "lowest_plasma_frequency_eV": 4.59, "highest_plasma_frequency_eV": 4.61, "resistivity_times_mean_free_path_along_best_axis_1e-16_ohm_m2": 14.2, "resistivity_times_mean_free_path_along_worst_axis_1e-16_ohm_m2": 15.0}, "ground_state": {"method": "r²SCAN", "program": "dft", "energy_above_hull_meV_per_atom": 40, "magnetic_order": "none"}, "notes_on_the_results": {"notes": ["The plasma frequency is 4.59 eV in the ab plane and 4.61 along c, with a root mean square of 4.60. On their own k-mesh, these sums have 0.75 states per eV and atom at the Fermi level.", "The resistivity times λ is 14.2 × 10⁻¹⁶ Ω m² in the ab plane and 15.0 along c, with a harmonic mean of 14.5."]}, "run_times": {"this_property": ["r²SCAN single point with band energies (8 atoms, 196 k-points, bands at 42 k-points): 14 s on 4 vCPUs (AMD EPYC).", "r²SCAN single point with band energies, 4 runs (8 atoms, 196 k-points): from 8 s (bands at 98 k-points) to 11 s (bands at 266 k-points) on 16 vCPUs (AMD EPYC), summing to 40 s.", "BoltzTraP2, band interpolation and Boltzmann transport, 3 runs (8 atoms, 5 bands): from 4 s (42 irreducible k-points) to 6 s (266 irreducible k-points) on 4 vCPUs (AMD EPYC), summing to 15 s.", "Together these used 13 vCPU-minutes."]}}